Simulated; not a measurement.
{"formula": "NaFe2(SO3)2(OH)·H2O", "space_group": "P-1", "property": "orbital make-up of the electronic states", "method": {"name": "r²SCAN+U+rVV10 (U = 2.5 eV on Fe), with Löwdin's projections of the states", "program": "our DFT code", "known_error": "In our tests on eleven compounds of Cr to Ni, VASP's U, which acts on other orbitals than our DFT code's, gave the d states 1 to 9 points more of the valence edge, in one made the lowest empty state another band's, and moved the d states' centre up by up to 0.4 eV and the anion's p down by up to 0.6 in the five where those were compared, while another choice of orbitals often changes a share by 10 to 60% of itself."}, "notes": ["Our DFT code projects the states on free atoms' orbitals, made orthogonal by Löwdin's method, and our own script averages over energy, so counts and shares are approximate.", "A shell's centre is the mean energy of the middle 80% of its filled states, over all its element's atoms, and its marks are the means around their 10% and 90% points. Its count includes its share of the bonds, so a formally empty shell has one too.", "What a shell has below the lowest energy that is counted, as in the 2s bands of N, O and F, is left out, so its count can be short.", "Energies are from the valence-band top, and states are counted down to −12 eV. A shell may have gaps between its marks, so its centre is a mean and needn't be a level. Weight in a distant band can pull a mark far out, and the centre too.", "The U lowers the filled states of the shell that it acts on and raises the empty ones, so these figures depend on its size.", "The shares of the highest filled and the lowest empty state are means over any states that are degenerate with them. Those within 0.3 eV can differ, since a flatter band nearby can outweigh that state.", "The rest of the states lies in shells that aren't named, such as most elements' outer s, or in no orbital, as between the atoms. Most metals' empty p shells aren't projected on, so their neighbours' counts and shares take in part of that weight.", "The remaining notes are on the crystal's structure and ground state.", "In our tests on oxides, the gap in r²SCAN with a U missed measured ones by 0.5 eV on average, and was about as often too wide as too narrow.", "r²SCAN+U+rVV10 can choose the wrong magnetic order, or give one to a crystal that really has none."], "caution": "The crystal's structure or ground state is in some doubt; see the notes after the results.", "values": {"filled_shells": {"Fe 3d": {"electrons_per_atom": 6.2, "centre_eV": -3.41, "lower_mark_eV": -6.3, "upper_mark_eV": -0.5}, "H 1s": {"electrons_per_atom": 0.3, "centre_eV": -8.66, "lower_mark_eV": -9.7, "upper_mark_eV": -5.9}, "S 3p": {"electrons_per_atom": 2.1, "centre_eV": -6.65, "lower_mark_eV": -8.7, "upper_mark_eV": -1.9}, "O 2p": {"electrons_per_atom": 4.9, "centre_eV": -5.12, "lower_mark_eV": -8.7, "upper_mark_eV": -2.3}}, "shares_within_0.3_eV_of_the_valence_band_top_percent": {"Fe 3d": 93, "O 2p": 5, "the rest": 1}, "shares_within_0.3_eV_of_the_conduction_band_bottom_percent": {"Fe 3d": 89, "S 3p": 3, "O 2p": 3, "the rest": 5}, "shares_of_the_highest_filled_state_percent": {"Fe 3d": 93, "O 2p": 6, "the rest": 1}, "shares_of_the_lowest_empty_state_percent": {"Fe 3d": 91, "O 2p": 2, "S 3p": 1, "the rest": 5}}, "structure": {"cell": {"a": 6.304, "b": 7.754, "c": 8.967, "alpha": 101.59, "beta": 109.39, "gamma": 111.32}, "sites": [["Na", "2i", 0.0756, 0.1849, 0.4177], ["Fe", "1a", 0, 0, 0], ["Fe", "1d", 0.5, 0, 0], ["Fe", "2i", 0.3156, 0.8302, 0.309], ["H", "2i", 0.0574, 0.5567, 0.7694], ["H", "2i", 0.1056, 0.7124, 0.9924], ["H", "2i", 0.1948, 0.4449, 0.233], ["S", "2i", 0.2563, 0.2546, 0.8005], ["S", "2i", 0.4323, 0.6897, 0.6474], ["O", "2i", 0.0118, 0.8373, 0.3482], ["O", "2i", 0.0831, 0.5063, 0.2026], ["O", "2i", 0.2032, 0.8518, 0.0683], ["O", "2i", 0.2351, 0.0771, 0.8624], ["O", "2i", 0.2907, 0.2571, 0.2421], ["O", "2i", 0.3208, 0.7345, 0.7694], ["O", "2i", 0.4166, 0.2591, 0.7055], ["O", "2i", 0.4592, 0.8535, 0.5706]], "relaxed_in": "r²SCAN+U+rVV10 (U = 2.5 eV on Fe)", "starting_structure": "a calculated one from the Materials Project"}, "ground_state": {"method": "r²SCAN+U+rVV10", "program": "our DFT code", "energy_above_hull_meV_per_atom": 73, "magnetic_order": "ferrimagnetic"}, "notes_on_the_results": {"notes": ["The remaining notes are on the crystal's structure and ground state.", "One compound that might be among its lowest competing phases, Fe₇S₈ (from the Materials Project, space group P3_121, with 45 atoms in its primitive cell), went uncalculated, so the energy above the hull may be too low.", "Its opposed Fe moments are equal, as in an antiferromagnet, and it counts as ferrimagnetic only because no symmetry relates their sites.", "The electrons with a U may settle in several states, and this is the lowest that a search found in this cell."]}, "run_times": {"this_property": ["Our DFT code, r²SCAN+U+rVV10 single point with density of states (32 atoms, 80 k-points, 630-point k-mesh for the density of states, spin-polarised): 4.2 min on 16 vCPUs (AMD EPYC)."]}}